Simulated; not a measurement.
{"formula": "Cs4Hg2ZnBi2", "space_group": "C2/m", "property": "Bader charges", "method": {"name": "r²SCAN+rVV10, with Bader's analysis of the density", "program": "our DFT code", "known_error": "In our tests on over 100 crystals, our DFT code's and VASP's mean charges of an element differed by 0.01 e in the median, and by about 0.3 e at most, in perchlorates, where our DFT code's match a calculation with all the electrons."}, "notes": ["A Bader charge is not an oxidation state: in a salt it's usually smaller, and in an alloy it also counts how the atoms share the space.", "Our own script averages the atoms' charges, and gives any maximum of the density on a bond between two like atoms of a non-metal or metalloid to those atoms.", "The values leave out spin–orbit coupling.", "The remaining notes are on the crystal's structure and ground state.", "The ground state's two gaps alone don't show whether spin–orbit coupling has inverted the bands.", "Without spin–orbit coupling, the gap in r²SCAN+rVV10 of a compound of Pb, Bi or Po can be far wider than the real one, as it is in PbTe and Bi₂Te₃.", "With spin–orbit coupling a gap in r²SCAN+rVV10 is usually too narrow, unless the bands are inverted, so it needn't be nearer the real one than the gap without."], "structure": {"cell": {"a": 13.347, "b": 9.773, "c": 6.107, "beta": 89.47}, "sites": [["Cs", "8j", 0.1141, 0.2648, 0.7006], ["Hg", "4i", 0.3359, 0, 0.8142], ["Zn", "2a", 0, 0, 0], ["Bi", "4i", 0.1641, 0, 0.2087]], "relaxed_in": "r²SCAN+rVV10", "starting_structure": "a calculated one from the Alexandria database"}, "values": {"mean_charges_e": {"Cs": 0.7, "Hg": -0.37, "Zn": -0.05, "Bi": -1.01}, "mean_basin_volumes_Å3": {"Cs": 41.0, "Hg": 48.3, "Zn": 25.8, "Bi": 56.1}}, "ground_state": {"method": "r²SCAN+rVV10", "program": "our DFT code", "energy_above_hull_meV_per_atom": 55, "magnetic_order": "none"}, "run_times": {"this_property": ["Our DFT code, r²SCAN+rVV10 single point with Bader charges (9 atoms, 90 k-points): 20 s on 4 vCPUs (AMD EPYC)."]}}